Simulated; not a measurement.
{"formula": "LaFe4B4", "space_group": "P4_2/n", "property": "relaxed structure and formation energy", "method": {"name": "r²SCAN", "program": "dft", "known_error": "On magnetic metals in our tests, it missed measured formation enthalpies by 0.08 eV per atom and volumes by 2% on average. Its competing phases and elements may have used any of our builds. Put on one zero, their energies agreed within 0.13 meV per atom in nine of ten, but about one magnetic run in fifty ended in another state."}, "notes": ["A learned potential took the relaxation's first steps, and DFT finished it. No distortion of lower symmetry was looked for, except any that an order of spins or orbitals brings, so the crystal may be unstable against one.", "The hull is built from a list of measured and predicted phases of these elements, in the same method. Most of those were relaxed by a learned potential and then loosely by DFT, which in a few left the potential's cell as it was.", "In our tests the cohesive energies of 22 transition metals missed by 0.4 eV per atom on average, and a compound carries its elements' errors in proportion.", "The states at the Fermi level are averaged over about 0.1 eV.", "Our list of phases has no other structure of this formula, so none was compared.", "r²SCAN puts the magnetic metals Cr, Fe and Co too low in energy beside many of their compounds, so one that has been made can seem unstable, most of all where that element is among its competing phases. In our tests, the formation energies of CoSb, Co₂P, Zr₂Co, HfCo₂, FeGe, FeSi and Cr₃Si lay about 0.1 to 0.2 eV per atom above measured ones, but those of Pt's alloys with Cr or Fe (CrPt₃, FePt, FePt₃ and Fe₃Pt) lay about as far below.", "r²SCAN can give a metal moments that are too large, or that the real one lacks, and can choose the wrong order."], "values": {"formation_energy_eV_per_atom": -0.277, "energy_above_hull_meV_per_atom": 69, "cohesive_energy_eV_per_atom": 5.54, "band_gap_eV": 0.0, "states_at_fermi_level_per_eV_per_atom": 0.47, "unenhanced_sommerfeld_coefficient_mJ_per_K2_per_mol_of_atoms": 1.11, "density_g_per_cm3": 6.75, "volume_Å3_per_atom": 11.09, "magnetic_order": "antiferromagnetic", "kind_of_order_is_decided_in_this_method": true, "net_moment_μB_per_formula_unit": 0.0, "dimensions_of_bonding": 3, "is_polar": false, "nearest_neighbours_Å": {"B–B": 1.76, "Fe–B": 2.02, "La–B": 2.82}, "neighbours": {"La": "12 B (4 at 2.82, 4 at 2.90 and 4 at 3.42 Å), 8 Fe (4 at 2.95 and 4 at 3.14 Å) and 2 La at 3.86 Å [4 more Fe at 3.65 Å]", "Fe": "5 B (4 at 2.02 to 2.14 and 1 at 2.42 Å), 6 Fe (1 at 2.55, 4 at 2.64 and 1 at 2.75 Å) and 2 La at 2.95 and 3.14 Å", "B": "1 B at 1.76 Å, 5 Fe (4 at 2.02 to 2.14 and 1 at 2.42 Å) and 3 La (1 at 2.82, 1 at 2.90 and 1 at 3.42 Å)"}, "lowest_mixture_of_other_formulas": [{"formula": "LaB4", "space_group": "P4/mbm", "share_of_atoms": 0.556, "formation_energy_eV_per_atom": -0.623, "structure_is_from": "the Materials Project"}, {"formula": "Fe", "share_of_atoms": 0.444}], "energy_above_that_mixture_meV_per_atom": 69}, "structure": {"origin_choice": 2, "cell": {"a": 7.187, "c": 3.865}, "sites": [["La", "2a", 0.25, 0.25, 0.25], ["Fe", "8g", 0.1165, 0.6332, 0.1347], ["B", "8g", 0.0513, 0.9173, 0.1382]], "relaxed_in": "r²SCAN", "before_relaxation": {"source": "a calculated one from the Alexandria database", "space_group": "P4_2/n", "origin_choice": 2, "cell": {"a": 7.104, "c": 3.808}, "sites": [["La", "2a", 0.25, 0.25, 0.25], ["Fe", "8g", 0.1195, 0.6377, 0.1438], ["B", "8g", 0.0488, 0.9151, 0.1444]]}}, "notes_on_the_results": {"notes": ["The formation energy is relative to double hcp La, ferromagnetic bcc Fe and α-rhombohedral B.", "The relaxed crystal is itself among the listed phases, one built by analogy with a form of PrFe₄B₄."]}, "run_times": {"relaxation_and_ground_state": ["The learned potential PET-OMat, first guess at the structure, which DFT may not use (18 atoms): 11 s on 4 vCPUs (AMD EPYC).", "r²SCAN single point, 3 runs (18 atoms): from 14 s (224 k-points, light settings) to 17 s (48 k-points, spin-polarised) on 4 vCPUs (AMD EPYC), summing to 47 s.", "r²SCAN single point, 37 runs (spin-polarised): from 8 s (18 atoms, 192 k-points, light settings) to 3.5 min (18 atoms, 224 k-points, light settings) on 16 vCPUs, summing to 20 min.", "r²SCAN relaxation, 8 runs (spin-polarised): from 21 s (18 atoms, 192 k-points, 5 steps) to 1.8 min (18 atoms, 192 k-points, 9 steps) on 16 vCPUs (AMD EPYC), summing to 5.4 min.", "r²SCAN single point (18 atoms, 224 k-points, spin-polarised, light settings): 16 min on 16 vCPUs (AMD EPYC).", "r²SCAN single point with band energies (36 atoms, 256 k-points, bands at 107 k-points, spin-polarised): 1.8 min on 16 vCPUs (AMD EPYC).", "Together these used 12 vCPU-hours."]}}